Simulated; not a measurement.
{"series": "A metal's adatom takes a ligand from the terrace and desorbs (the metal and its face: W on W(110); the element that it takes: Cl; its other ligands, which are O atoms: 2; the atoms of that element on the cell's terrace: 1)", "what_changes": "the atoms of that element that it already has", "about": "These values are gathered from the members' own records, and the series may have further members that aren't given here. A pair of members is compared in the methods that have both. The methods disagree on it if two put it in opposite orders, each by more than any stated margin, and it's otherwise too close to tell if one is within that margin. Signs are counted likewise. A percentage is null where the mean size is within the margin. Agreement between methods doesn't show that they're right.", "quantities": [{"quantity": "the barrier to the ligand's uptake, from the lowest earlier minimum, in eV", "methods_and_checks": ["Plane-wave PAW DFT on slabs in the DFT code, with no zero-point terms. A learned potential proposed the structures, r²SCAN+rVV10 converged them, and any other method is a single point on those. This sort of step hasn't been checked against measurements. In a related check of 14 measured bonds of H, O, Cl and I atoms to metals, r²SCAN+rVV10 overbound by a mean 12% (28% in the four with a halogen), where RPBE erred by 5%. RPBE has no dispersion term, so can put a state that dispersion binds, as it does a large adsorbed molecule, far too high. The methods' agreement is therefore also counted without it. Each member's path starts from just one arrangement. So a difference of several tenths of an eV, or as much as a barrier itself, may only reflect the side from which the ligand comes, or a missed path."], "members": [{"member": "0", "note": "Its own record lists a doubt. One of its adsorbed product's ligands still sits in a hollow of the terrace. The barrier counts from before a move of 3.2 Å to the path's start, whose own saddle wasn't located. Its path ends 0.18 eV above the lowest adsorbed product found. ", "r²SCAN+rVV10": 0.96, "rev-vdW-DF2": 0.94, "RPBE": 1.06}, {"member": "1", "note": "It counts from a form of the surface 0.14 eV below the prepared one.", "r²SCAN+rVV10": 0.75, "rev-vdW-DF2": 0.62, "RPBE": 0.39}], "agreement": {"margin": 0.03, "all methods but RPBE": {"on_each_member's_sign": {"agree": 2, "disagree": 0}, "on_each_pair's_order": {"agree": 1, "disagree": 0}}, "all methods": {"on_each_member's_sign": {"agree": 2, "disagree": 0}, "on_each_pair's_order": {"agree": 1, "disagree": 0}}, "rev-vdW-DF2 against r²SCAN+rVV10": {"on_each_member's_sign": {"agree": 2, "disagree": 0}, "on_each_pair's_order": {"agree": 1, "disagree": 0}, "mean_difference": -0.075, "mean_absolute_difference_as_percent_of_the_mean_size": 8.8, "mean_absolute_difference_in_changes_between_members_as_percent_of_their_mean_size": 52.4}, "RPBE against r²SCAN+rVV10": {"on_each_member's_sign": {"agree": 2, "disagree": 0}, "on_each_pair's_order": {"agree": 1, "disagree": 0}, "mean_difference": -0.13, "mean_absolute_difference_as_percent_of_the_mean_size": 26.9, "mean_absolute_difference_in_changes_between_members_as_percent_of_their_mean_size": 219.0}}}, {"quantity": "the reaction energy of the ligand's uptake, to the lowest adsorbed product found, in eV", "methods_and_checks": ["Plane-wave PAW DFT on slabs in the DFT code, with no zero-point terms. A learned potential proposed the structures, r²SCAN+rVV10 converged them, and any other method is a single point on those. This sort of step hasn't been checked against measurements. In a related check of 14 measured bonds of H, O, Cl and I atoms to metals, r²SCAN+rVV10 overbound by a mean 12% (28% in the four with a halogen), where RPBE erred by 5%. RPBE has no dispersion term, so can put a state that dispersion binds, as it does a large adsorbed molecule, far too high. The methods' agreement is therefore also counted without it."], "members": [{"member": "0", "note": "Its own record lists a doubt. One of its adsorbed product's ligands still sits in a hollow of the terrace.", "r²SCAN+rVV10": 0.51, "rev-vdW-DF2": 0.54, "RPBE": 0.39}, {"member": "1", "note": "It counts from a form of the surface 0.14 eV below the prepared one.", "r²SCAN+rVV10": 0.69, "rev-vdW-DF2": 0.56, "RPBE": 0.36}], "agreement": {"margin": 0.03, "all methods but RPBE": {"on_each_member's_sign": {"agree": 2, "disagree": 0}, "on_each_pair's_order": {"agree": 0, "disagree": 0, "too_close_to_tell": 1}}, "all methods": {"on_each_member's_sign": {"agree": 2, "disagree": 0}, "on_each_pair's_order": {"agree": 0, "disagree": 0, "too_close_to_tell": 1}}, "rev-vdW-DF2 against r²SCAN+rVV10": {"on_each_member's_sign": {"agree": 2, "disagree": 0}, "on_each_pair's_order": {"agree": 0, "disagree": 0, "too_close_to_tell": 1}, "mean_difference": -0.05, "mean_absolute_difference_as_percent_of_the_mean_size": 13.3, "mean_absolute_difference_in_changes_between_members_as_percent_of_their_mean_size": 88.9}, "RPBE against r²SCAN+rVV10": {"on_each_member's_sign": {"agree": 2, "disagree": 0}, "on_each_pair's_order": {"agree": 0, "disagree": 0, "too_close_to_tell": 1}, "mean_difference": -0.225, "mean_absolute_difference_as_percent_of_the_mean_size": 37.5, "mean_absolute_difference_in_changes_between_members_as_percent_of_their_mean_size": 116.7}}}, {"quantity": "the desorption energy of the lowest adsorbed product found, in eV", "methods_and_checks": ["Plane-wave PAW DFT on slabs in the DFT code, with no zero-point terms. A learned potential proposed the structures, r²SCAN+rVV10 converged them, and any other method is a single point on those. This sort of step hasn't been checked against measurements. In a related check of 14 measured bonds of H, O, Cl and I atoms to metals, r²SCAN+rVV10 overbound by a mean 12% (28% in the four with a halogen), where RPBE erred by 5%. RPBE has no dispersion term, so can put a state that dispersion binds, as it does a large adsorbed molecule, far too high. The methods' agreement is therefore also counted without it."], "members": [{"member": "0", "note": "Its own record lists a doubt. One of its adsorbed product's ligands still sits in a hollow of the terrace.", "r²SCAN+rVV10": 5.75, "rev-vdW-DF2": 5.29, "RPBE": 3.88}, {"member": "1", "r²SCAN+rVV10": 4.74, "rev-vdW-DF2": 4.24, "RPBE": 2.71}], "agreement": {"margin": 0.03, "all methods but RPBE": {"on_each_member's_sign": {"agree": 2, "disagree": 0}, "on_each_pair's_order": {"agree": 1, "disagree": 0}}, "all methods": {"on_each_member's_sign": {"agree": 2, "disagree": 0}, "on_each_pair's_order": {"agree": 1, "disagree": 0}}, "rev-vdW-DF2 against r²SCAN+rVV10": {"on_each_member's_sign": {"agree": 2, "disagree": 0}, "on_each_pair's_order": {"agree": 1, "disagree": 0}, "mean_difference": -0.48, "mean_absolute_difference_as_percent_of_the_mean_size": 9.2, "mean_absolute_difference_in_changes_between_members_as_percent_of_their_mean_size": 4.0}, "RPBE against r²SCAN+rVV10": {"on_each_member's_sign": {"agree": 2, "disagree": 0}, "on_each_pair's_order": {"agree": 1, "disagree": 0}, "mean_difference": -1.95, "mean_absolute_difference_as_percent_of_the_mean_size": 37.2, "mean_absolute_difference_in_changes_between_members_as_percent_of_their_mean_size": 15.8}}}, {"quantity": "the reaction energy, to the product in the gas, in eV", "methods_and_checks": ["Plane-wave PAW DFT on slabs in the DFT code, with no zero-point terms. A learned potential proposed the structures, r²SCAN+rVV10 converged them, and any other method is a single point on those. This sort of step hasn't been checked against measurements. In a related check of 14 measured bonds of H, O, Cl and I atoms to metals, r²SCAN+rVV10 overbound by a mean 12% (28% in the four with a halogen), where RPBE erred by 5%. RPBE has no dispersion term, so can put a state that dispersion binds, as it does a large adsorbed molecule, far too high. The methods' agreement is therefore also counted without it."], "members": [{"member": "0", "note": "Its own record lists a doubt. One of its adsorbed product's ligands still sits in a hollow of the terrace.", "r²SCAN+rVV10": 6.26, "rev-vdW-DF2": 5.83, "RPBE": 4.28}, {"member": "1", "note": "It counts from a form of the surface 0.14 eV below the prepared one.", "r²SCAN+rVV10": 5.43, "rev-vdW-DF2": 4.8, "RPBE": 3.07}], "agreement": {"margin": 0.03, "all methods but RPBE": {"on_each_member's_sign": {"agree": 2, "disagree": 0}, "on_each_pair's_order": {"agree": 1, "disagree": 0}}, "all methods": {"on_each_member's_sign": {"agree": 2, "disagree": 0}, "on_each_pair's_order": {"agree": 1, "disagree": 0}}, "rev-vdW-DF2 against r²SCAN+rVV10": {"on_each_member's_sign": {"agree": 2, "disagree": 0}, "on_each_pair's_order": {"agree": 1, "disagree": 0}, "mean_difference": -0.53, "mean_absolute_difference_as_percent_of_the_mean_size": 9.1, "mean_absolute_difference_in_changes_between_members_as_percent_of_their_mean_size": 24.1}, "RPBE against r²SCAN+rVV10": {"on_each_member's_sign": {"agree": 2, "disagree": 0}, "on_each_pair's_order": {"agree": 1, "disagree": 0}, "mean_difference": -2.17, "mean_absolute_difference_as_percent_of_the_mean_size": 37.1, "mean_absolute_difference_in_changes_between_members_as_percent_of_their_mean_size": 45.8}}}]}